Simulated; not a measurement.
{"formula": "KRhF4", "space_group": "P2_1/c", "property": "refractive index and optical absorption", "method": {"name": "r²SCAN by independent particles, moved to HSE06's gap, without excitons, local fields, phonons or spin–orbit coupling", "program": "dft"}, "notes": ["If this gap lies between the filled and the empty d levels of Rh, excitations within that shell can absorb light far below it.", "The onsets share the error of HSE06's gap. In our tests on 13 compounds of Ru, Rh or Os without moments, to which it gave under 2.3 eV, HSE06's gap was always wider than the measured one, by 0.35 eV on average.", "The remaining notes are on the crystal's structure and ground state.", "In our tests on compounds of Rh, Ir, Pd, Pt or Au with oxygen or a halogen, the gap in r²SCAN was typically 30 to 50% narrower than HSE06's, which may itself be too wide."], "caution": "Some of these results are doubtful; see the notes after them.", "values": {"refractive_index_at_long_wavelengths": 1.72, "electronic_permittivity": 2.96, "refractive_index_at_589_nm": 1.78, "refractive_index_at_589_nm_by_polarisation": {"nearly perpendicular to the bc plane": 1.69, "at 3° from c": 1.8, "along b": 1.84}, "birefringence_at_long_wavelengths": 0.094, "birefringence_at_589_nm": 0.146, "abbe_number": 15, "onset_of_direct_absorption_at_1_per_μm_eV": 3.23, "onset_above_band_gap_eV": 0.08, "onset_of_direct_absorption_at_10_per_μm_eV": 3.83, "direct_absorption_at_589_nm_per_μm": 0, "efficiency_of_an_ideal_solar_cell_0.5_μm_thick_by_direct_absorption_percent": 2.6}, "structure": {"cell": {"a": 6.394, "b": 5.29, "c": 5.036, "beta": 92.74}, "sites": [["K", "2a", 0, 0, 0], ["Rh", "2d", 0.5, 0, 0.5], ["F", "4e", 0.2012, 0.0772, 0.5235], ["F", "4e", 0.4173, 0.6708, 0.6592]], "relaxed_in": "r²SCAN", "starting_structure": "a calculated one from the Alexandria database"}, "ground_state": {"method": "r²SCAN", "program": "dft", "energy_above_hull_meV_per_atom": 6, "magnetic_order": "none"}, "notes_on_the_results": {"notes": ["The shift to HSE06's gap, of 1.78 eV, is probably set by d or f levels. It would then be false for the other transitions, and this spectrum far from the real one.", "Every transition is moved up by 1.78 eV, which makes the least direct gap 3.16 eV, as in HSE06. That is also its band gap, to within 0.02 eV.", "The transition across r²SCAN's least direct gap, at Γ, is forbidden or nearly so: its Kane energy 2|p|²/m is under 0.01 eV. No transition at that point up to 3.0 eV higher has a mean Kane energy of 1 eV.", "Some polarisation reaches 1 per μm at 3.21 eV, and at 4.21 eV all of them do, a spread of 1.00 eV. The first polarisation lies along b and the last along a, 90° apart.", "Up to 10 eV, the mean ε₂, smoothed by 0.1 eV, has peaks of 2.8 at 3.9 eV, 3.6 at 8.2 eV and 3.0 at 9.2 eV.", "Sunlight (AM1.5G) offers 1.2 mA/cm² above the band gap of 3.15 eV, of which a film 500 nm thick on a mirror, with no reflection at its front, absorbs 1.0. With only the radiative loss of a perfect absorber with that gap, a film's efficiency would be 2.6%. That is as uncertain as the absorption near the edge.", "The shift exceeds the gap that it corrects, so the strength of the absorption near the edge is uncertain.", "Spin–orbit coupling, which is left out, narrows the band gap by 0.06 eV, and may move the onsets by as much."], "on_the_method": {"known_error": "In our test on pyrite, in which so large a shift was set by d levels, this method put the edge of absorption over 1 eV too high."}}, "run_times": {"this_property": ["HSE06 single point with band energies (12 atoms, 96 k-points, bands at 1 k-point): 21 s on 16 vCPUs (Intel Xeon).", "r²SCAN single point with independent-particle optics (12 atoms, 96 k-points, 48-point k-mesh for the optics, 101 bands, k·p interpolation between the k-points): 46 s on 4 vCPUs (Intel Xeon).", "r²SCAN single point with independent-particle optics (12 atoms, 96 k-points, 1 k-point for the optics, 26 empty bands): 20 s on 4 vCPUs (Intel Xeon).", "Together these used 10 vCPU-minutes."]}}